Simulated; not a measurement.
{"formula": "ThCoC2", "space_group": "Amm2", "property": "relaxed structure and formation energy", "method": {"name": "r²SCAN", "program": "our DFT code", "known_error": "On alloys and other crystals with few anions or none in our tests, it missed measured formation enthalpies by 0.05 eV per atom and volumes by 1.5% on average. Its competing phases and elements may have used one too. Put on one zero, their energies agreed within 0.13 meV per atom in nine of ten, but about one magnetic run in fifty ended in another state."}, "notes": ["A learned potential took the relaxation's first steps, and DFT finished it. No distortion of lower symmetry was looked for, except any that an order of spins or orbitals brings, so the crystal may be unstable against one.", "The values with spin–orbit coupling rest on a further run, with no atom moved. All the others leave it out. In our tests on ThN and ThTe, the coupling raised the formation energy by 0.01 eV per atom in our DFT code, but by 0.06 and 0.03 in VASP.", "The hull is built from a list of measured and predicted phases of these elements, in the same method. Most of those were relaxed by a learned potential and then loosely by DFT, which in a few left the potential's cell as it was.", "In our tests the cohesive energies of 22 transition metals missed by 0.4 eV per atom on average, and a compound carries its elements' errors in proportion.", "In our tests the cohesive energies of Th to Cm missed by up to 1 eV per atom.", "The states at the Fermi level are averaged over about 0.1 eV.", "r²SCAN puts the magnetic metals Cr, Fe and Co too low in energy beside many of their compounds, so one that has been made can seem unstable, most of all where that element is among its competing phases. In our tests, the formation energies of CoSb, Co₂P, Zr₂Co, HfCo₂, FeGe, FeSi and Cr₃Si lay about 0.1 to 0.2 eV per atom above measured ones, but those of Pt's alloys with Cr or Fe (CrPt₃, FePt, FePt₃ and Fe₃Pt) lay about as far below.", "Thorium has no stable isotope, so this crystal is radioactive."], "structure": {"cell": {"a": 3.831, "b": 4.512, "c": 6.077}, "sites": [["Th", "2a", 0, 0, 0], ["Co", "2b", 0.5, 0, 0.3959], ["C", "4e", 0.5, 0.1565, 0.6975]], "relaxed_in": "r²SCAN", "before_relaxation": {"source": "a calculated one from the Materials Project", "space_group": "Amm2", "cell": {"a": 3.829, "b": 4.515, "c": 6.081}, "sites": [["Th", "2a", 0, 0, 0], ["Co", "2b", 0.5, 0, 0.3952], ["C", "4e", 0.5, 0.1565, 0.6976]]}}, "values": {"formation_energy_eV_per_atom": -0.329, "energy_above_hull_meV_per_atom": 0, "cohesive_energy_eV_per_atom": 6.8, "band_gap_eV": 0.0, "states_at_fermi_level_per_eV_per_atom": 0.48, "unenhanced_sommerfeld_coefficient_mJ_per_K2_per_mol_of_atoms": 1.13, "density_g_per_cm3": 9.96, "volume_Å3_per_atom": 13.13, "magnetic_order": "none", "formation_energy_with_spin_orbit_eV_per_atom": -0.331, "band_gap_with_spin_orbit_eV": 0.0, "states_at_fermi_level_with_spin_orbit_per_eV_per_atom": 0.48, "dimensions_of_bonding": 3, "is_polar": true, "nearest_neighbours_Å": {"C–C": 1.41, "Co–C": 1.96, "Th–C": 2.74}, "neighbours": {"Th": "8 C (4 at 2.74 and 4 at 2.75 Å) and 6 Co (4 at 3.03 and 2 at 3.08 Å)", "Co": "4 C at 1.96 Å and 6 Th (4 at 3.03 and 2 at 3.08 Å)", "C": "1 C at 1.41 Å, 2 Co at 1.96 Å and 4 Th (2 at 2.74 and 2 at 2.75 Å)"}, "shortest_distances_of_other_pairs_Å": {"Th–Th": 3.78, "Co–Co": 3.78}, "lowest_mixture_of_other_formulas": [{"formula": "ThC2", "space_group": "C2/c", "share_of_atoms": 0.75, "formation_energy_eV_per_atom": -0.393, "structure_is_from": "the Materials Project"}, {"formula": "Co", "share_of_atoms": 0.25}], "energy_above_that_mixture_meV_per_atom": -35}, "measured": ["Measurements find no magnetic order (quoted by Kuderowicz et al., arXiv:2105.03472, 2021).", "The measured Debye temperature is about 449 K, from the low-temperature heat capacity, on a polycrystal (Grant et al., Superconductor Science and Technology, 2014).", "The measured electron–phonon coupling is 0.49, by McMillan's formula from the critical temperature (quoted by Kuderowicz et al., arXiv:2105.03472, 2021).", "The measured superconducting critical temperature is 2.53 K, from the heat capacity, on a polycrystal (Grant et al., Superconductor Science and Technology, 2014).", "The measured Sommerfeld coefficient is 8.38 mJ/K² per mole of formula units, from the heat capacity, on a polycrystal (Grant et al., Superconductor Science and Technology, 2014).", "Measured: Sommerfeld coefficient 2.1 mJ/(K² mol of atoms) (from the heat capacity, on a polycrystal)."], "notes_on_the_results": {"notes": ["The formation energy is relative to fcc Th, ferromagnetic fcc Co (lower in r²SCAN than its usual form) and graphite.", "Learned potentials relaxed some other structures of this formula and put them higher, and DFT didn't calculate them, so one may still be lower. The nearest are in space groups Cc and P4/nmm, and are estimated to lie about 15 and 135 meV per atom higher.", "The relaxed crystal is itself among the listed phases, one from the Materials Project, and the Materials Project or the COD lists a sample in its space group.", "No lower state came from starting with parallel or opposed spins. The first, coarse run had moments, which died in the relaxation."]}, "run_times": {"relaxation_and_ground_state": ["Our DFT code, r²SCAN single point, 11 runs: from 7 s (4 atoms, 576 k-points, light settings) to 24 s (8 atoms, 300 k-points, spin-polarised, light settings) on 4 vCPUs (AMD EPYC), summing to 2.4 min.", "Our DFT code, r²SCAN relaxation, 3 runs (4 atoms): from 10 s to 12 s (both of those: 672 k-points, spin-polarised, 6 steps) on 16 vCPUs (AMD EPYC), summing to 33 s.", "Our DFT code, r²SCAN single point with band energies (4 atoms, 810 k-points, bands at 620 k-points): 14 s on 4 vCPUs (AMD EPYC).", "Our DFT code, r²SCAN single point with density of states (4 atoms, 3,072 k-points): 24 s on 4 vCPUs (AMD EPYC).", "Our DFT code, r²SCAN+SOC single point with density of states (4 atoms, 3,072 k-points): 28 s on 16 vCPUs (AMD EPYC).", "Together these used 28 vCPU-minutes."]}}